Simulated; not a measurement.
{"material": "Sr₀.₅Ca₀.₅ZrO₃/La₀.₅Y₀.₅ScO₃ on La₀.₅Y₀.₅ScO₃(001)", "family": "junctions of perovskite oxides", "design": {"substrate": "La0.5Y0.5ScO3", "face": "001", "first": "Sr0.5Ca0.5ZrO3", "second": "La0.5Y0.5ScO3"}, "junction": "Sr₀.₅Ca₀.₅ZrO₃/La₀.₅Y₀.₅ScO₃ on La₀.₅Y₀.₅ScO₃(001)", "structure": "perovskite", "substrate": "La₀.₅Y₀.₅ScO₃", "face": "(001)", "method": {"program": "dft", "version": "0.2.0 for most permittivities and relaxations of superlattices", "settings": "PAW at 520 eV. Each layer is relaxed in r²SCAN as a strained bulk crystal. Its band edges are those of a dielectric-dependent hybrid, which is PBE0 with its share of exact exchange set once to the inverse of the layer's electronic permittivity in r²SCAN. r²SCAN adds the shifts from a finer k-mesh and from spin–orbit coupling. The potentials at the atoms of an r²SCAN superlattice line up the two layers, whose middles are held while the interfaces relax, and the barriers are the mean of its two interfaces'."}, "check_against_measurements": {"summary": "The barrier for holes was compared with five measured junctions (Schafranek et al., 2011; Treske et al., 2015; Baniecki et al., 2017; Kim et al., 2019; Hoffmann et al., 2026), which are too few for a verdict. Two of the five are photoemission values that their authors think 0.3 and 0.4 eV too small, and two more junctions were left out since laboratories disagree. Its mean error was 0.58 eV in a value, more than the measured values' mean size of 0.34 eV, and 0.43 eV in a change between two junctions, which beats predicting no change (0.73 eV) only through one of the five. Two barriers calculated as 1.1 eV were measured as 0.16 and 0.30 eV, and one calculated as −0.54 eV as 0.15 eV. HSE06, which hadn't been chosen beforehand, did better on the same five, with 0.37 eV in a value and 0.16 eV in a change. The barrier for electrons did worse than predicting no change, with a mean error of 1.2 eV on six junctions, whose values were derived from valence offsets and gaps, or from tunnelling fits that their authors call underestimates (Kim et al., 2017 and 2019; Cho et al., 2021). Alloys and the gaps are unchecked.", "properties": {"barrier for holes": {"bar": "missed, with too few cases, an error in a change of 0.43 eV, against a bar of 0.35 and 0.73 for predicting no change, and an error in a value of 0.58 eV, against a bar of 0.17", "least_change_taken_as_resolved": "0.75 eV"}}, "failed": {"barrier for electrons": "an error in a change of 0.83 eV, against a bar of 0.13 and 0.27 for predicting no change"}}, "warnings": "An alloy is one small ordered cell, the interfaces are undoped, and the atoms don't vibrate. Whether a layer could be grown, or would relax its strain, separate or take another structure, is untested. Each bulk layer keeps a centre of inversion, so a ferroelectric is calculated unpolarised. The superlattice's free planes can polarise. In five junctions with a titanate, barring their moves in the plane changed the r²SCAN line-up by up to 0.05 eV. Relaxed in the DFT code's r²SCAN, eleven alloys' lattice constants lay from 0.1% below to 0.8% above the interpolated ones, so an alloy's strains can be out by that much. Two B cations in equal amounts are in rock-salt order, whose gap may be far from a random alloy's. The layers share an AO plane at one interface and a BO₂ plane at the other, and the barriers are the mean of the two. Those planes leave no charge even where the cations' valences differ, so any electron gas is left out.", "definitions": "The barrier for electrons is the second layer's conduction edge less the first's, and that for holes is the first's valence edge less the second's. Of the four methods, the last is the result, and the only one that the check against measurements speaks of. The substrate only sets the lattice in the plane. Strain is positive under tension, against a lattice that in an alloy is interpolated linearly between calculated ones.", "barriers_from_the_first_layer_into_the_second_eV": {"r²SCAN": {"electrons": 0.68, "holes": -0.452}, "HSE06": {"electrons": 0.969, "holes": -0.497}, "dielectric-dependent hybrid": {"electrons": 0.898, "holes": -0.569}, "that hybrid with spin–orbit coupling": {"electrons": 0.905, "holes": -0.575}}, "calculated_alignment": "staggered (type II)", "layers": [{"material": "Sr₀.₅Ca₀.₅ZrO₃", "is_an_ordered_model_of_an_alloy": true, "strains_along_the_cell_vectors_in_the_plane_percent": [-1.55, -1.55], "principal_strains_in_the_plane_percent": [-1.55, -1.55], "strain_along_the_growth_percent": 1.37, "mean_bonds_A": {"Zr–O": 2.091}, "mean_B_O_B_angles_degrees": {"in the plane": 148.6, "across the plane": 152.7}, "electronic_permittivity_r2scan": 4.26, "share_of_exact_exchange": 0.235, "orbitals_of_the_edges_r2scan": {"valence": {"O 2p": 0.986, "Zr 4p": 0.01}, "conduction": {"O 2p": 0.034, "Zr 4d": 0.965}}, "gap_eV": {"r²SCAN": 4.334, "HSE06": 5.39, "dielectric-dependent hybrid": 5.996, "that hybrid with spin–orbit coupling": 5.984}, "structure_before_relaxing_A": {"symbols": ["O", "O", "O", "O", "O", "O", "O", "O", "O", "O", "O", "O", "Zr", "Zr", "Zr", "Zr", "Sr", "Ca", "Sr", "Ca"], "cell": [[5.653, 0.0, 0.0], [0.0, 5.653, 0.0], [0.0, 0.0, 8.196464]], "positions": [[1.271925, 1.554575, -0.204922], [4.098425, 1.271925, 0.204922], [1.554575, 4.381075, -0.204922], [4.381075, 4.098425, 0.204922], [0.282636, 0.0, 2.049116], [2.543864, 2.8265, 2.049116], [1.271925, 1.554575, 4.303154], [4.098425, 1.271925, 3.89331], [1.554575, 4.381075, 4.303154], [4.381075, 4.098425, 3.89331], [-0.282636, 0.0, 6.147348], [3.109136, 2.8265, 6.147348], [0.0, 0.0, 0.0], [2.8265, 2.8265, 0.0], [0.0, 0.0, 4.098232], [2.8265, 2.8265, 4.098232], [2.8265, 0.0, 2.049116], [0.0, 2.8265, 2.049116], [2.8265, 0.0, 6.147348], [0.0, 2.8265, 6.147348]]}, "structure_after_relaxing_A": {"symbols": ["O", "O", "O", "O", "O", "O", "O", "O", "O", "O", "O", "O", "Zr", "Zr", "Zr", "Zr", "Sr", "Ca", "Sr", "Ca"], "cell": [[5.653, 0.0, 0.0], [0.0, 5.653, 0.0], [0.0, 0.0, 8.231403]], "positions": [[1.105039, 1.721726, 7.784847], [3.933867, 1.109284, 0.255501], [1.719133, 4.543716, 7.975902], [4.547961, 3.931274, 0.446556], [0.398825, 0.275633, 2.057851], [2.313525, 2.851544, 2.057851], [1.105039, 1.721726, 4.562257], [3.933867, 1.109284, 3.860201], [1.719133, 4.543716, 4.371202], [4.547961, 3.931274, 3.669145], [5.254175, -0.275633, 6.173552], [3.339475, 2.801456, 6.173552], [-0.0, 0.0, -0.0], [2.8265, 2.8265, -0.0], [-0.0, 0.0, 4.115701], [2.8265, 2.8265, 4.115701], [2.863531, -0.200576, 2.057851], [-0.011082, 2.627282, 2.057851], [2.789469, 0.200576, 6.173552], [0.011082, 3.025718, 6.173552]]}}, {"material": "La₀.₅Y₀.₅ScO₃", "is_an_ordered_model_of_an_alloy": true, "strains_along_the_cell_vectors_in_the_plane_percent": [0.0, 0.0], "principal_strains_in_the_plane_percent": [0.0, 0.0], "strain_along_the_growth_percent": 0.28, "mean_bonds_A": {"Sc–O": 2.104}, "mean_B_O_B_angles_degrees": {"in the plane": 145.0, "across the plane": 142.2}, "electronic_permittivity_r2scan": 4.5, "share_of_exact_exchange": 0.222, "orbitals_of_the_edges_r2scan": {"valence": {"O 2p": 0.952, "La 5p": 0.012, "La 5d": 0.012, "Y 4d": 0.015}, "conduction": {"O 2p": 0.038, "Sc 3d": 0.688, "La 5d": 0.098, "La 4f": 0.153, "Y 4d": 0.023}}, "gap_eV": {"r²SCAN": 4.562, "HSE06": 5.861, "dielectric-dependent hybrid": 6.325, "that hybrid with spin–orbit coupling": 6.313}, "structure_before_relaxing_A": {"symbols": ["O", "O", "O", "O", "O", "O", "O", "O", "O", "O", "O", "O", "Sc", "Sc", "Sc", "Sc", "La", "Y", "La", "Y"], "cell": [[5.653, 0.0, 0.0], [0.0, 5.653, 0.0], [0.0, 0.0, 7.995]], "positions": [[1.271925, 1.554575, -0.199864], [4.098425, 1.271925, 0.199864], [1.554575, 4.381075, -0.199864], [4.381075, 4.098425, 0.199864], [0.282666, 0.0, 1.99875], [2.543834, 2.8265, 1.99875], [1.271925, 1.554575, 4.197364], [4.098425, 1.271925, 3.797636], [1.554575, 4.381075, 4.197364], [4.381075, 4.098425, 3.797636], [-0.282666, 0.0, 5.99625], [3.109166, 2.8265, 5.99625], [0.0, 0.0, 0.0], [2.8265, 2.8265, 0.0], [0.0, 0.0, 3.9975], [2.8265, 2.8265, 3.9975], [2.8265, 0.0, 1.99875], [0.0, 2.8265, 1.99875], [2.8265, 0.0, 5.99625], [0.0, 2.8265, 5.99625]]}, "structure_after_relaxing_A": {"symbols": ["O", "O", "O", "O", "O", "O", "O", "O", "O", "O", "O", "O", "Sc", "Sc", "Sc", "Sc", "La", "Y", "La", "Y"], "cell": [[5.653, 0.0, 0.0], [0.0, 5.653, 0.0], [0.0, 0.0, 8.017185]], "positions": [[1.106468, 1.728675, 7.497198], [3.967529, 1.140489, 0.43482], [1.685471, 4.512511, 7.582365], [4.546532, 3.924325, 0.519987], [0.558162, 0.320063, 2.004296], [2.11517, 2.987919, 2.004296], [1.106468, 1.728675, 4.52858], [3.967529, 1.140489, 3.573772], [1.685471, 4.512511, 4.443413], [4.546532, 3.924325, 3.488605], [5.094838, -0.320063, 6.012889], [3.53783, 2.665081, 6.012889], [-0.0, -0.0, 0.0], [2.8265, 2.8265, 0.0], [-0.0, -0.0, 4.008592], [2.8265, 2.8265, 4.008592], [2.876827, -0.260937, 2.004296], [-0.089984, 2.540312, 2.004296], [2.776173, 0.260937, 6.012889], [0.089984, 3.112688, 6.012889]]}}], "superlattice": {"thicknesses_A": {"La₀.₅Y₀.₅ScO₃": 22.0, "Sr₀.₅Ca₀.₅ZrO₃": 26.8}, "atoms_held": [1, 3, 6, 8, 11, 14, 17, 20, 23, 26, 29, 31, 34, 36, 39, 42, 45, 48, 51, 53, 56, 59, 63, 66, 70, 73, 76, 79, 82, 85, 89, 92, 95, 98, 102, 105, 108, 111, 115, 118], "structure_before_relaxing_A": {"symbols": ["O", "O", "O", "O", "O", "O", "O", "O", "O", "O", "O", "O", "O", "O", "O", "O", "O", "O", "O", "O", "O", "O", "O", "O", "O", "O", "O", "O", "O", "O", "O", "O", "O", "Sc", "Sc", "Sc", "Sc", "Sc", "Sc", "Sc", "Sc", "Sc", "Sc", "Sc", "La", "La", "La", "Y", "Y", "Y", "La", "La", "Y", "Y", "Y", "O", "O", "O", "O", "O", "O", "O", "O", "O", "O", "O", "O", "O", "O", "O", "O", "O", "O", "O", "O", "O", "O", "O", "O", "O", "O", "O", "O", "O", "O", "O", "O", "O", "O", "O", "O", "O", "O", "O", "Zr", "Zr", "Zr", "Zr", "Zr", "Zr", "Zr", "Zr", "Zr", "Zr", "Zr", "Zr", "Zr", "Sr", "Sr", "Sr", "Ca", "Ca", "Ca", "Sr", "Sr", "Sr", "Sr", "Ca", "Ca", "Ca"], "cell": [[5.653, 0.0, 0.0], [0.0, 5.653, 0.0], [0.0, 0.0, 48.799318]], "positions": [[1.106468, 1.728675, 48.279332], [1.106468, 1.728675, 7.497198], [1.106468, 1.728675, 15.514383], [3.967529, 1.140489, 8.452005], [3.967529, 1.140489, 16.46919], [1.685471, 4.512511, 48.364499], [1.685471, 4.512511, 7.582365], [1.685471, 4.512511, 15.59955], [4.546532, 3.924325, 8.537172], [4.546532, 3.924325, 16.554357], [0.558162, 0.320063, 2.004296], [0.558162, 0.320063, 10.021481], [0.558162, 0.320063, 18.038666], [2.11517, 2.987919, 2.004296], [2.11517, 2.987919, 10.021481], [2.11517, 2.987919, 18.038666], [1.106468, 1.728675, 4.52858], [1.106468, 1.728675, 12.545765], [1.106468, 1.728675, 20.56295], [3.967529, 1.140489, 3.573772], [3.967529, 1.140489, 11.590957], [3.967529, 1.140489, 19.608142], [1.685471, 4.512511, 4.443413], [1.685471, 4.512511, 12.460598], [1.685471, 4.512511, 20.477783], [4.546532, 3.924325, 3.488605], [4.546532, 3.924325, 11.50579], [4.546532, 3.924325, 19.522975], [5.094838, 5.332937, 6.012889], [5.094838, 5.332937, 14.030074], [3.53783, 2.665081, 6.012889], [3.53783, 2.665081, 14.030074], [3.53783, 2.665081, 22.047259], [-0.0, -0.0, 0.0], [-0.0, -0.0, 8.017185], [-0.0, -0.0, 16.03437], [2.8265, 2.8265, 8.017185], [2.8265, 2.8265, 16.03437], [-0.0, -0.0, 4.008592], [-0.0, -0.0, 12.025777], [-0.0, -0.0, 20.042962], [2.8265, 2.8265, 4.008592], [2.8265, 2.8265, 12.025777], [2.8265, 2.8265, 20.042962], [2.876827, 5.392063, 2.004296], [2.876827, 5.392063, 10.021481], [2.876827, 5.392063, 18.038666], [5.563016, 2.540312, 2.004296], [5.563016, 2.540312, 10.021481], [5.563016, 2.540312, 18.038666], [2.776173, 0.260937, 6.012889], [2.776173, 0.260937, 14.030074], [0.089984, 3.112688, 6.012889], [0.089984, 3.112688, 14.030074], [0.089984, 3.112688, 22.047259], [1.105039, 1.721726, 23.658554], [1.105039, 1.721726, 31.889957], [1.105039, 1.721726, 40.12136], [3.933867, 1.109284, 24.360611], [3.933867, 1.109284, 32.592014], [3.933867, 1.109284, 40.823417], [3.933867, 1.109284, 0.255501], [1.719133, 4.543716, 23.849609], [1.719133, 4.543716, 32.081012], [1.719133, 4.543716, 40.312415], [4.547961, 3.931274, 24.551666], [4.547961, 3.931274, 32.783069], [4.547961, 3.931274, 41.014472], [4.547961, 3.931274, 0.446556], [0.398825, 0.275633, 26.162961], [0.398825, 0.275633, 34.394364], [0.398825, 0.275633, 42.625767], [2.313525, 2.851544, 26.162961], [2.313525, 2.851544, 34.394364], [2.313525, 2.851544, 42.625767], [1.105039, 1.721726, 28.667367], [1.105039, 1.721726, 36.89877], [1.105039, 1.721726, 45.130173], [3.933867, 1.109284, 27.965311], [3.933867, 1.109284, 36.196714], [3.933867, 1.109284, 44.428117], [1.719133, 4.543716, 28.476312], [1.719133, 4.543716, 36.707715], [1.719133, 4.543716, 44.939118], [4.547961, 3.931274, 27.774255], [4.547961, 3.931274, 36.005658], [4.547961, 3.931274, 44.237061], [5.254175, 5.377367, 22.047259], [5.254175, 5.377367, 30.278662], [5.254175, 5.377367, 38.510065], [5.254175, 5.377367, 46.741468], [3.339475, 2.801456, 30.278662], [3.339475, 2.801456, 38.510065], [3.339475, 2.801456, 46.741468], [-0.0, -0.0, 24.10511], [-0.0, -0.0, 32.336513], [-0.0, -0.0, 40.567916], [2.8265, 2.8265, 24.10511], [2.8265, 2.8265, 32.336513], [2.8265, 2.8265, 40.567916], [2.8265, 2.8265, 0.0], [-0.0, -0.0, 28.220811], [-0.0, -0.0, 36.452214], [-0.0, -0.0, 44.683617], [2.8265, 2.8265, 28.220811], [2.8265, 2.8265, 36.452214], [2.8265, 2.8265, 44.683617], [2.863531, 5.452424, 26.162961], [2.863531, 5.452424, 34.394364], [2.863531, 5.452424, 42.625767], [5.641918, 2.627282, 26.162961], [5.641918, 2.627282, 34.394364], [5.641918, 2.627282, 42.625767], [2.789469, 0.200576, 22.047259], [2.789469, 0.200576, 30.278662], [2.789469, 0.200576, 38.510065], [2.789469, 0.200576, 46.741468], [0.011082, 3.025718, 30.278662], [0.011082, 3.025718, 38.510065], [0.011082, 3.025718, 46.741468]]}, "structure_after_relaxing_A": {"symbols": ["O", "O", "O", "O", "O", "O", "O", "O", "O", "O", "O", "O", "O", "O", "O", "O", "O", "O", "O", "O", "O", "O", "O", "O", "O", "O", "O", "O", "O", "O", "O", "O", "O", "Sc", "Sc", "Sc", "Sc", "Sc", "Sc", "Sc", "Sc", "Sc", "Sc", "Sc", "La", "La", "La", "Y", "Y", "Y", "La", "La", "Y", "Y", "Y", "O", "O", "O", "O", "O", "O", "O", "O", "O", "O", "O", "O", "O", "O", "O", "O", "O", "O", "O", "O", "O", "O", "O", "O", "O", "O", "O", "O", "O", "O", "O", "O", "O", "O", "O", "O", "O", "O", "O", "Zr", "Zr", "Zr", "Zr", "Zr", "Zr", "Zr", "Zr", "Zr", "Zr", "Zr", "Zr", "Zr", "Sr", "Sr", "Sr", "Ca", "Ca", "Ca", "Sr", "Sr", "Sr", "Sr", "Ca", "Ca", "Ca"], "cell": [[5.653, 0.0, 0.0], [0.0, 5.653, 0.0], [0.0, 0.0, 48.799318]], "positions": [[1.079012, 1.779598, 48.368576], [1.106468, 1.728675, 7.497198], [1.106805, 1.723161, 15.509697], [3.967529, 1.140489, 8.452005], [3.959346, 1.129205, 16.467884], [1.778663, 4.615533, 48.543132], [1.685471, 4.512511, 7.582365], [1.682604, 4.507519, 15.596626], [4.546532, 3.924325, 8.537172], [4.543872, 3.921231, 16.58052], [0.544724, 0.324642, 2.009785], [0.558162, 0.320063, 10.021481], [0.555118, 0.311832, 18.038947], [2.133084, 2.962026, 2.004685], [2.11517, 2.987919, 10.021481], [2.121524, 2.978567, 18.036478], [1.118452, 1.733505, 4.534307], [1.106468, 1.728675, 12.545765], [1.069408, 1.735354, 20.506101], [3.98117, 1.161129, 3.578419], [3.967529, 1.140489, 11.590957], [3.973039, 1.151154, 19.602027], [1.697427, 4.524997, 4.42886], [1.685471, 4.512511, 12.460598], [1.613492, 4.445828, 20.461643], [4.548884, 3.932012, 3.485227], [4.546532, 3.924325, 11.50579], [4.54002, 3.912154, 19.58765], [5.097287, 5.333022, 6.012456], [5.094838, 5.332937, 14.030074], [3.540942, 2.670582, 6.015912], [3.53783, 2.665081, 14.030074], [3.503989, 2.741405, 22.089545], [0.019867, 0.000164, -0.038689], [0.0, 0.0, 8.017185], [-0.00179, -0.001757, 16.037023], [2.8265, 2.8265, 8.017185], [2.82626, 2.823114, 16.038537], [0.000979, 0.004214, 4.004745], [0.0, 0.0, 12.025777], [0.007019, 0.005387, 20.040977], [2.838987, 2.838059, 4.021832], [2.8265, 2.8265, 12.025777], [2.796048, 2.813267, 20.040767], [2.863897, 5.425586, 2.012641], [2.876827, 5.392063, 10.021481], [2.875274, 5.390683, 18.049761], [5.550589, 2.531303, 1.991302], [5.563016, 2.540312, 10.021481], [5.561247, 2.536056, 18.071751], [2.776907, 0.264205, 6.015951], [2.776173, 0.260937, 14.030074], [0.092609, 3.11321, 6.01466], [0.089984, 3.112688, 14.030074], [0.068871, 3.133241, 21.910959], [1.060043, 1.78433, 23.559124], [1.105039, 1.721726, 31.889957], [1.1045, 1.720454, 40.118621], [3.908912, 1.121802, 24.420215], [3.933867, 1.109284, 32.592014], [3.932281, 1.111337, 40.823231], [4.010527, 1.220865, 0.456762], [1.664029, 4.520214, 23.75666], [1.719133, 4.543716, 32.081012], [1.717139, 4.542748, 40.306412], [4.524405, 3.967414, 24.576615], [4.547961, 3.931274, 32.783069], [4.544044, 3.930382, 41.013654], [4.517736, 3.967371, 0.525764], [0.419558, 0.297325, 26.151555], [0.398825, 0.275633, 34.394364], [0.398222, 0.273593, 42.62341], [2.29401, 2.877576, 26.15035], [2.313525, 2.851544, 34.394364], [2.304338, 2.857001, 42.621631], [1.100447, 1.734546, 28.664673], [1.105039, 1.721726, 36.89877], [1.105176, 1.727921, 45.123569], [3.938115, 1.127487, 27.950715], [3.933867, 1.109284, 36.196714], [3.934346, 1.120109, 44.407514], [1.716903, 4.55549, 28.47387], [1.719133, 4.543716, 36.707715], [1.720271, 4.546983, 44.943318], [4.538078, 3.950316, 27.769963], [4.547961, 3.931274, 36.005658], [4.543514, 3.932462, 44.236831], [5.17554, 5.349893, 22.095016], [5.255024, 5.385268, 30.273181], [5.254175, 5.377367, 38.510065], [5.235141, 5.383155, 46.730553], [3.335633, 2.805162, 30.273164], [3.339475, 2.801456, 38.510065], [3.346669, 2.774769, 46.738852], [-0.021451, 0.040766, 24.087858], [0.0, 0.0, 32.336513], [-0.000622, -0.001107, 40.57484], [2.84975, 2.846811, 24.087153], [2.8265, 2.8265, 32.336513], [2.823657, 2.827089, 40.562992], [2.778777, 2.844393, -0.052033], [9.7e-05, 0.010605, 28.213177], [0.0, 0.0, 36.452214], [-0.009269, 0.003633, 44.703667], [2.817627, 2.833509, 28.213061], [2.8265, 2.8265, 36.452214], [2.81936, 2.830194, 44.662472], [2.859859, 5.449866, 26.176233], [2.863531, 5.452424, 34.394364], [2.857996, 5.455547, 42.620912], [5.628435, 2.645775, 26.171021], [5.641918, 2.627282, 34.394364], [5.631533, 2.621085, 42.626022], [2.777334, 0.239894, 22.001214], [2.789023, 0.203953, 30.278981], [2.789469, 0.200576, 38.510065], [2.786162, 0.209725, 46.719532], [0.007175, 3.030612, 30.282791], [0.011082, 3.025718, 38.510065], [0.000467, 3.040819, 46.720668]]}}, "run_times": ["r²SCAN relaxation of a strained layer in the DFT code, 4 runs (20 atoms): 39 to 99 s each on 16 vCPUs (AMD EPYC, Intel Xeon).", "r²SCAN bands and permittivity of a strained layer in the DFT code, 2 runs (20 atoms): 88 to 171 s each on 16 vCPUs (AMD EPYC, Intel Xeon).", "r²SCAN, HSE06, dielectric-dependent hybrid and spin–orbit levels of a strained layer in the DFT code, 2 runs (20 atoms): 155 to 252 s each on 16 vCPUs (AMD EPYC, Intel Xeon).", "r²SCAN relaxation of the superlattice (120 atoms): 294 s on 16 vCPUs (Intel Xeon)."]}